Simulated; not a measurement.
{"formula": "Cu2GeTe3", "space_group": "Imm2", "property": "core-level shift in X-ray photoemission", "of": {"line": "Ge 3d", "reference": "germanium, in space group 227"}, "method": {"name": "r²SCAN without spin–orbit coupling, with a core electron lifted to the Fermi level on one atom in a supercell of 48 atoms, and the valence electrons relaxed (ΔSCF). Our own script subtracts the reference crystal's result", "program": "VASP 6.6.1, with our DFT code and pydefect 0.10.1 for a charged supercell's images", "known_error": "In our tests on 43 lines of metals it missed the measured shifts by 0.3 eV on average, and Pd's and Pt's in intermetallics were about 0.6 too high."}, "notes": ["The reference is counted from its valence band's top, so the shift is higher than it would be from its Fermi level, by up to its gap. The reference's hole is corrected for its periodic images, and that is subtracted with it.", "A positive shift is a higher binding energy than the reference's. The initial-state part is from the level's depth in the ground state, and the screening part is positive where the hole is screened less well than in the reference. Satellites, vibrations and surfaces are left out.", "The level's depth is from the crystal's own cell, and the screening part from two runs of the supercell with the same settings, with the hole and without. There the hole's atom is a species of its own, and the others may have softer PAW files.", "The reference was calculated at its measured structure.", "The remaining notes are on the crystal's structure and ground state.", "r²SCAN+rVV10 puts Cu's and Ag's filled d levels too high, so such a compound's gap is typically 0.6 to 1.1 eV too narrow, and can close."], "values": {"binding_energy_from_the_fermi_level_eV": 29.98, "binding_energy_shift_eV": 0.62, "initial_state_part_eV": 1.04, "screening_part_eV": -0.42, "counted_from": "the Fermi level", "reference_counted_from": "the valence band's top"}, "structure": {"cell": {"a": 4.27, "b": 12.586, "c": 5.89}, "sites": [["Cu", "4d", 0, 0.3325, 0], ["Ge", "2a", 0, 0, 0.0246], ["Te", "2b", 0, 0.5, 0.2435], ["Te", "4d", 0, 0.173, 0.2672]], "relaxed_in": "r²SCAN+rVV10", "starting_structure": "a calculated one from the Materials Project"}, "ground_state": {"method": "r²SCAN+rVV10", "program": "our DFT code", "energy_above_hull_meV_per_atom": 15, "magnetic_order": "none"}, "run_times": {"this_property": ["Our DFT code, r²SCAN DFPT permittivity and Born charges with their ground state (2 atoms, 9×9×9 k-mesh, 12×12×12 non-uniform k-mesh for the field's response in a reduced basis): 34 s on 4 vCPUs (Intel Xeon).", "pydefect, image-charge correction: 2 s on 4 vCPUs (AMD EPYC).", "Its runs, timed or not, include those on its reference."]}}